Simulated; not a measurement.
{"formula": "Ni6AlSb", "space_group": "P4/mmm", "property": "band gap", "method": {"name": "HSE06, without phonons or spin–orbit coupling", "program": "dft", "known_error": "In our tests HSE06 closed several narrow gaps, of up to 0.3 eV, and an optical one of 0.75 eV. A zero can also be false where the real crystal has a lower symmetry."}, "notes": ["The run keeps the crystal's symmetry, so it could miss a gap that needs orbitals or charges to order."], "caution": "Some of these results are doubtful; see the notes after them.", "values": {"band_gap_eV": 0.0, "sizes_of_the_largest_moments_within_atomic_spheres_μB": {"Ni": 0.84}}, "structure": {"cell": {"a": 3.614, "c": 7.193}, "sites": [["Ni", "1a", 0, 0, 0], ["Ni", "1b", 0, 0, 0.5], ["Ni", "4i", 0, 0.5, 0.2389], ["Al", "1c", 0.5, 0.5, 0], ["Sb", "1d", 0.5, 0.5, 0.5]], "relaxed_in": "r²SCAN", "starting_structure": "a calculated one, made by putting other elements into a structure from the Materials Project or the Crystallography Open Database and relaxing it with the learned potential PET-OMat"}, "ground_state": {"method": "r²SCAN", "program": "dft", "energy_above_hull_meV_per_atom": 9, "band_gap_eV": 0.0, "band_gap_with_spin_orbit_eV": 0.0, "magnetic_order": "antiferromagnetic", "kind_of_order_is_decided_in_this_method": false}, "notes_on_the_results": {"notes": ["HSE06's run for the gap ends with other moments than the ground state's: the moment on one Ni goes from 0.15 to 0.49 μB.", "The remaining notes are on the crystal's structure and ground state.", "The magnetic order is undecided, since the lowest states are too close to rank with confidence. DFT often gives a metal weak moments that the real one lacks, so this one's may not be real."]}, "run_times": {"this_property": ["HSE06 single point with band energies (16 atoms, 98 k-points, bands at 8 k-points, spin-polarised): 31 min on 16 vCPUs (AMD EPYC)."]}}